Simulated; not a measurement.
{"material": "amorphous Ti₀.₉Mg₀.₁O₁.₉ on GaN", "family": "amorphous insulators on GaN and silicon carbide", "design": {"channel": "GaN", "host": "Ti", "guest": "Mg", "share": 0.1, "nitrogen": 0}, "what": "one periodic stack of amorphous Ti₀.₉Mg₀.₁O₁.₉ and GaN(0001), with two interfaces", "formula": "Ga120Mg4Ti35H18N120O83", "method": "Quenched from the melt with the learned potential PET-MAD, and partly relaxed in r²SCAN with the channel's inner planes held. The barriers use this stack's line-up, HSE06 edges for the channel, and dielectric-dependent PBE0 edges for the vibrating glass. The channel is two mirrored halves, whose backs are capped with hydrogen and face each other across a gap.", "check_against_measurements": {"summary": "Barriers for holes were compared with 18 photoemission values from three groups, mostly of simple oxides on GaN. A change of insulator within one group's values was 0.63 eV off, against 1.03 eV for predicting no change, but among the metal oxides alone it was hardly better than predicting no change. Barriers for electrons failed the same check (1.6 eV off, no better than no change), and oxynitrides, the interface's own dipole and the other properties are unchecked.", "properties": {"barrier for holes": {"bar": "missed, with an error in a change of 0.63 eV, where 0.5 was allowed and predicting no change gives 1.03", "least_change_taken_as_resolved": "0.65 eV"}}, "failed": {"barrier for electrons": "an error in a change of 1.63 eV, against a bar of 0.50 and 1.60 for predicting no change"}}, "known_limit": "Against 12 measured cases on GaN and SiC, ten of this method's conduction edges were within about 0.8 eV, as often high as low. MgO's was about 3 eV too low, and that of an oxide of Al and Ti 1.5 eV too high. So a change in the barrier for electrons between insulators was no better than predicting none.", "caveats": ["By our own rule, a cell is partly crystallised if its cations' strongest Bragg peak is over half a perfect crystal's. Glassy ones have 0.15 to 0.4 of it, and some lie between.", "The hybrid's gaps of these glasses can miss those of real films by about 2 eV either way. Silica's is 9.9 eV against a measured 8.9 (Afanas'ev and Stesmans, 2000), and MgO's barriers on GaN are 2.3 eV for holes and 0.1 for electrons, against a measured 1.2 and 2.8 (Supardan and colleagues, 2019)."], "against_photoemission": "This very pair wasn't compared. In the check's TiO₂ on GaN, the insulator's conduction edge over the channel's valence edge is 0.53 eV above one group's measured value, and the barrier for holes is 0.34 eV above one group's measured value. This design may miss by another amount.", "quench_ps": 14.1, "partly_crystallised": false, "strongest_bragg_peak_of_the_cations": 0.336, "barriers_ev": {"electrons": 0.61, "holes": 0.886}, "r2scan_gap_at_one_k_point_ev": 2.403, "largest_force_left_ev_angstrom": 0.066, "structure_from_learned_potential": {"lattice_angstrom": [[9.567, 5.524, 0.0], [-9.567, 5.524, 0.0], [0.0, 0.0, 45.738]], "sites_fractional": [["Ga", 1.0, 0.5073, 0.6138], ["Ga", 0.1696, 0.8383, 0.6118], ["Ga", 0.0016, 0.0067, 0.6127], ["Ga", 0.1687, 0.3365, 0.6125], ["Ga", 0.3297, 0.6679, 0.6128], ["Ga", 0.3338, 0.1705, 0.6132], ["Ga", 0.5003, 0.5104, 0.6158], ["Ga", 0.6699, 0.8392, 0.6152], ["Ga", 0.5025, 0.0085, 0.6147], ["Ga", 0.6705, 0.3376, 0.6135], ["Ga", 0.8328, 0.6693, 0.6135], ["Ga", 0.8322, 0.1689, 0.6121], ["N", 0.166, 0.6703, 0.5986], ["N", 0.3375, 0.0067, 0.5987], ["N", 0.1687, 0.1704, 0.5984], ["N", 0.3352, 0.5036, 0.5989], ["N", 0.5009, 0.8382, 0.6018], ["N", 0.5025, 0.3418, 0.602], ["N", 0.6665, 0.6718, 0.6], ["N", 0.8331, 0.0025, 0.5988], ["N", 0.6668, 0.1706, 0.5986], ["N", 0.8328, 0.504, 0.5988], ["N", 0.9998, 0.8372, 0.6003], ["N", 0.0009, 0.3384, 0.6006], ["Ga", 0.1664, 0.6668, 0.5564], ["Ga", 0.3346, 0.0012, 0.5565], ["Ga", 0.1671, 0.167, 0.5563], ["Ga", 0.3343, 0.5003, 0.5566], ["Ga", 0.5007, 0.8344, 0.5577], ["Ga", 0.5006, 0.3351, 0.5577], ["Ga", 0.6663, 0.6671, 0.5572], ["Ga", 0.8329, 0.9997, 0.5565], ["Ga", 0.6662, 0.167, 0.5564], ["Ga", 0.8332, 0.5005, 0.5566], ["Ga", 0.9997, 0.8336, 0.5569], ["Ga", 0.0003, 0.3343, 0.557], ["N", 0.0, 0.5, 0.5427], ["N", 0.1667, 0.8333, 0.5427], ["N", 0.0, 0.0, 0.5427], ["N", 0.1667, 0.3333, 0.5427], ["N", 0.3333, 0.6667, 0.5427], ["N", 0.3333, 0.1667, 0.5427], ["N", 0.5, 0.5, 0.5427], ["N", 0.6667, 0.8333, 0.5427], ["N", 0.5, 0.0, 0.5427], ["N", 0.6667, 0.3333, 0.5427], ["N", 0.8333, 0.6667, 0.5427], ["N", 0.8333, 0.1667, 0.5427], ["Ga", 0.0, 0.5, 0.4999], ["Ga", 0.1667, 0.8333, 0.4999], ["Ga", 0.0, 0.0, 0.4999], ["Ga", 0.1667, 0.3333, 0.4999], ["Ga", 0.3333, 0.6667, 0.4999], ["Ga", 0.3333, 0.1667, 0.4999], ["Ga", 0.5, 0.5, 0.4999], ["Ga", 0.6667, 0.8333, 0.4999], ["Ga", 0.5, 0.0, 0.4999], ["Ga", 0.6667, 0.3333, 0.4999], ["Ga", 0.8333, 0.6667, 0.4999], ["Ga", 0.8333, 0.1667, 0.4999], ["N", 0.1667, 0.6667, 0.4859], ["N", 0.3333, 1.0, 0.4859], ["N", 0.1667, 0.1667, 0.4859], ["N", 0.3333, 0.5, 0.4859], ["N", 0.5, 0.8333, 0.4859], ["N", 0.5, 0.3333, 0.4859], ["N", 0.6667, 0.6667, 0.4859], ["N", 0.8333, 1.0, 0.4859], ["N", 0.6667, 0.1667, 0.4859], ["N", 0.8333, 0.5, 0.4859], ["N", 0.0, 0.8333, 0.4859], ["N", 1.0, 0.3333, 0.4859], ["Ga", 0.1667, 0.6667, 0.4431], ["Ga", 0.3333, 1.0, 0.4431], ["Ga", 0.1667, 0.1667, 0.4431], ["Ga", 0.3333, 0.5, 0.4431], ["Ga", 0.5, 0.8333, 0.4431], ["Ga", 0.5, 0.3333, 0.4431], ["Ga", 0.6667, 0.6667, 0.4431], ["Ga", 0.8333, 1.0, 0.4431], ["Ga", 0.6667, 0.1667, 0.4431], ["Ga", 0.8333, 0.5, 0.4431], ["Ga", 0.0, 0.8333, 0.4431], ["Ga", 1.0, 0.3333, 0.4431], ["N", 0.0, 0.5, 0.4291], ["N", 0.1667, 0.8333, 0.4291], ["N", 0.0, 0.0, 0.4291], ["N", 0.1667, 0.3333, 0.4291], ["N", 0.3333, 0.6667, 0.4291], ["N", 0.3333, 0.1667, 0.4291], ["N", 0.5, 0.5, 0.4291], ["N", 0.6667, 0.8333, 0.4291], ["N", 0.5, 0.0, 0.4291], ["N", 0.6667, 0.3333, 0.4291], ["N", 0.8333, 0.6667, 0.4291], ["N", 0.8333, 0.1667, 0.4291], ["Ga", 0.0, 0.5, 0.3863], ["Ga", 0.1667, 0.8333, 0.3863], ["Ga", 0.0, 0.0, 0.3863], ["Ga", 0.1667, 0.3333, 0.3863], ["Ga", 0.3333, 0.6667, 0.3863], ["Ga", 0.3333, 0.1667, 0.3863], ["Ga", 0.5, 0.5, 0.3863], ["Ga", 0.6667, 0.8333, 0.3863], ["Ga", 0.5, 0.0, 0.3863], ["Ga", 0.6667, 0.3333, 0.3863], ["Ga", 0.8333, 0.6667, 0.3863], ["Ga", 0.8333, 0.1667, 0.3863], ["N", 0.1667, 0.6667, 0.3723], ["N", 0.3333, 1.0, 0.3723], ["N", 0.1667, 0.1667, 0.3723], ["N", 0.3333, 0.5, 0.3723], ["N", 0.5, 0.8333, 0.3723], ["N", 0.5, 0.3333, 0.3723], ["N", 0.6667, 0.6667, 0.3723], ["N", 0.8333, 1.0, 0.3723], ["N", 0.6667, 0.1667, 0.3723], ["N", 0.8333, 0.5, 0.3723], ["N", 0.0, 0.8333, 0.3723], ["N", 1.0, 0.3333, 0.3723], ["H", 0.3333, 1.0, 0.35], ["H", 0.1667, 0.1667, 0.35], ["H", 0.3333, 0.5, 0.35], ["H", 0.5, 0.8333, 0.35], ["H", 0.6667, 0.6667, 0.35], ["H", 0.6667, 0.1667, 0.35], ["H", 0.8333, 0.5, 0.35], ["H", 0.0, 0.8333, 0.35], ["H", 1.0, 0.3333, 0.35], ["Ga", 0.9963, 0.4988, 0.0009], ["Ga", 0.1671, 0.8307, 0.001], ["Ga", 0.9979, 0.0003, 0.9999], ["Ga", 0.1676, 0.3308, 0.0007], ["Ga", 0.3289, 0.662, 0.0003], ["Ga", 0.332, 0.163, 0.0003], ["Ga", 0.4995, 0.4994, 0.0007], ["Ga", 0.6666, 0.8314, 0.0015], ["Ga", 0.4984, 0.9992, 0.9989], ["Ga", 0.6642, 0.3317, 0.0002], ["Ga", 0.829, 0.6631, 0.9986], ["Ga", 0.8283, 0.1625, 0.0003], ["N", 0.1642, 0.6634, 0.015], ["N", 0.3323, 0.9973, 0.0145], ["N", 0.1652, 0.1628, 0.0146], ["N", 0.333, 0.4992, 0.0148], ["N", 0.4972, 0.8308, 0.0129], ["N", 0.4972, 0.3315, 0.014], ["N", 0.6657, 0.6649, 0.0147], ["N", 0.8323, 0.999, 0.015], ["N", 0.6639, 0.1653, 0.0144], ["N", 0.8301, 0.4987, 0.0144], ["N", 0.9979, 0.8313, 0.0123], ["N", 0.9978, 0.3307, 0.0129], ["Ga", 0.1666, 0.6663, 0.0571], ["Ga", 0.3336, 0.9999, 0.0568], ["Ga", 0.1666, 0.166, 0.0568], ["Ga", 0.3337, 0.5001, 0.057], ["Ga", 0.4995, 0.8333, 0.0563], ["Ga", 0.4997, 0.3331, 0.0566], ["Ga", 0.6669, 0.6662, 0.0569], ["Ga", 0.8336, 0.0002, 0.0571], ["Ga", 0.6662, 0.1665, 0.0567], ["Ga", 0.8327, 0.5, 0.0567], ["Ga", 0.9994, 0.8329, 0.056], ["Ga", 0.9998, 0.3329, 0.0563], ["N", 0.0, 0.5, 0.0708], ["N", 0.1667, 0.8333, 0.0708], ["N", 0.0, 0.0, 0.0708], ["N", 0.1667, 0.3333, 0.0708], ["N", 0.3333, 0.6667, 0.0708], ["N", 0.3333, 0.1667, 0.0708], ["N", 0.5, 0.5, 0.0708], ["N", 0.6667, 0.8333, 0.0708], ["N", 0.5, 0.0, 0.0708], ["N", 0.6667, 0.3333, 0.0708], ["N", 0.8333, 0.6667, 0.0708], ["N", 0.8333, 0.1667, 0.0708], ["Ga", 0.0, 0.5, 0.1136], ["Ga", 0.1667, 0.8333, 0.1136], ["Ga", 0.0, 0.0, 0.1136], ["Ga", 0.1667, 0.3333, 0.1136], ["Ga", 0.3333, 0.6667, 0.1136], ["Ga", 0.3333, 0.1667, 0.1136], ["Ga", 0.5, 0.5, 0.1136], ["Ga", 0.6667, 0.8333, 0.1136], ["Ga", 0.5, 0.0, 0.1136], ["Ga", 0.6667, 0.3333, 0.1136], ["Ga", 0.8333, 0.6667, 0.1136], ["Ga", 0.8333, 0.1667, 0.1136], ["N", 0.1667, 0.6667, 0.1276], ["N", 0.3333, 1.0, 0.1276], ["N", 0.1667, 0.1667, 0.1276], ["N", 0.3333, 0.5, 0.1276], ["N", 0.5, 0.8333, 0.1276], ["N", 0.5, 0.3333, 0.1276], ["N", 0.6667, 0.6667, 0.1276], ["N", 0.8333, 1.0, 0.1276], ["N", 0.6667, 0.1667, 0.1276], ["N", 0.8333, 0.5, 0.1276], ["N", 0.0, 0.8333, 0.1276], ["N", 1.0, 0.3333, 0.1276], ["Ga", 0.1667, 0.6667, 0.1703], ["Ga", 0.3333, 1.0, 0.1703], ["Ga", 0.1667, 0.1667, 0.1703], ["Ga", 0.3333, 0.5, 0.1703], ["Ga", 0.5, 0.8333, 0.1703], ["Ga", 0.5, 0.3333, 0.1703], ["Ga", 0.6667, 0.6667, 0.1703], ["Ga", 0.8333, 1.0, 0.1703], ["Ga", 0.6667, 0.1667, 0.1703], ["Ga", 0.8333, 0.5, 0.1703], ["Ga", 0.0, 0.8333, 0.1703], ["Ga", 1.0, 0.3333, 0.1703], ["N", 0.0, 0.5, 0.1843], ["N", 0.1667, 0.8333, 0.1843], ["N", 0.0, 0.0, 0.1843], ["N", 0.1667, 0.3333, 0.1843], ["N", 0.3333, 0.6667, 0.1843], ["N", 0.3333, 0.1667, 0.1843], ["N", 0.5, 0.5, 0.1843], ["N", 0.6667, 0.8333, 0.1843], ["N", 0.5, 0.0, 0.1843], ["N", 0.6667, 0.3333, 0.1843], ["N", 0.8333, 0.6667, 0.1843], ["N", 0.8333, 0.1667, 0.1843], ["Ga", 0.0, 0.5, 0.2271], ["Ga", 0.1667, 0.8333, 0.2271], ["Ga", 0.0, 0.0, 0.2271], ["Ga", 0.1667, 0.3333, 0.2271], ["Ga", 0.3333, 0.6667, 0.2271], ["Ga", 0.3333, 0.1667, 0.2271], ["Ga", 0.5, 0.5, 0.2271], ["Ga", 0.6667, 0.8333, 0.2271], ["Ga", 0.5, 0.0, 0.2271], ["Ga", 0.6667, 0.3333, 0.2271], ["Ga", 0.8333, 0.6667, 0.2271], ["Ga", 0.8333, 0.1667, 0.2271], ["N", 0.1667, 0.6667, 0.2411], ["N", 0.3333, 1.0, 0.2411], ["N", 0.1667, 0.1667, 0.2411], ["N", 0.3333, 0.5, 0.2411], ["N", 0.5, 0.8333, 0.2411], ["N", 0.5, 0.3333, 0.2411], ["N", 0.6667, 0.6667, 0.2411], ["N", 0.8333, 1.0, 0.2411], ["N", 0.6667, 0.1667, 0.2411], ["N", 0.8333, 0.5, 0.2411], ["N", 0.0, 0.8333, 0.2411], ["N", 1.0, 0.3333, 0.2411], ["H", 0.3333, 1.0, 0.2634], ["H", 0.1667, 0.1667, 0.2634], ["H", 0.3333, 0.5, 0.2634], ["H", 0.5, 0.8333, 0.2634], ["H", 0.6667, 0.6667, 0.2634], ["H", 0.6667, 0.1667, 0.2634], ["H", 0.8333, 0.5, 0.2634], ["H", 0.0, 0.8333, 0.2634], ["H", 1.0, 0.3333, 0.2634], ["Ti", 0.1654, 0.1623, 0.935], ["O", 0.5108, 0.0487, 0.6553], ["O", 0.7588, 0.8743, 0.7663], ["Ti", 0.282, 0.6956, 0.7941], ["Ti", 0.3253, 0.9933, 0.9323], ["Ti", 0.6762, 0.8623, 0.8778], ["O", 0.6957, 0.8313, 0.9615], ["O", 0.4031, 0.689, 0.7629], ["O", 0.3391, 0.8732, 0.6997], ["O", 0.0211, 0.1654, 0.6989], ["Ti", 0.9292, 0.1501, 0.8359], ["O", 0.4569, 0.4385, 0.8229], ["O", 0.6726, 0.5009, 0.9156], ["O", 0.8508, 0.744, 0.8075], ["O", 0.7903, 0.123, 0.9607], ["O", 0.8003, 0.6403, 0.9586], ["O", 0.9877, 0.3443, 0.8643], ["Ti", 0.0043, 0.7439, 0.8242], ["O", 0.6155, 0.6786, 0.7145], ["O", 0.0882, 0.1819, 0.8555], ["Ti", 0.3237, 0.9914, 0.6747], ["Ti", 0.5585, 0.6261, 0.8186], ["O", 0.1966, 0.3365, 0.6525], ["Ti", 0.7205, 0.046, 0.7635], ["O", 0.6642, 0.3311, 0.9599], ["O", 0.7742, 0.0195, 0.855], ["Mg", 0.4964, 0.3155, 0.9344], ["Ti", 0.1574, 0.6581, 0.94], ["O", 0.0925, 0.8327, 0.8589], ["O", 0.4455, 0.7032, 0.8182], ["Ti", 0.3797, 0.8312, 0.7347], ["O", 0.25, 0.7979, 0.9093], ["O", 0.3541, 0.891, 0.8133], ["Mg", 0.4029, 0.3776, 0.7766], ["O", 0.8373, 0.3529, 0.6996], ["Ti", 0.5045, 0.3484, 0.7038], ["O", 0.9483, 0.0572, 0.8051], ["O", 0.2905, 0.6236, 0.9602], ["O", 0.4901, 0.6217, 0.9134], ["O", 0.0098, 0.0538, 0.652], ["O", 0.773, 0.1037, 0.7038], ["Ti", 0.0108, 0.859, 0.7116], ["Ti", 0.3026, 0.0294, 0.8086], ["O", 0.9825, 0.5357, 0.6527], ["O", 0.2836, 0.422, 0.864], ["O", 0.1876, 0.5108, 0.8032], ["O", 0.5145, 0.1823, 0.7041], ["Mg", 0.3646, 0.6264, 0.8772], ["O", 0.966, 0.6792, 0.7034], ["O", 0.9471, 0.5735, 0.8495], ["O", 0.7712, 0.8268, 0.9111], ["O", 0.1953, 0.8204, 0.9609], ["O", 0.3329, 0.3403, 0.6966], ["Ti", 0.1046, 0.7025, 0.8795], ["Ti", 0.0703, 0.306, 0.7791], ["O", 0.6645, 0.0184, 0.7991], ["Ti", 0.6756, 0.6781, 0.6769], ["O", 0.3828, 0.9774, 0.7532], ["O", 0.4099, 0.1798, 0.7847], ["O", 0.0034, 0.8899, 0.7497], ["Ti", 0.1155, 0.329, 0.8856], ["Ti", 0.8157, 0.9829, 0.939], ["O", 0.7852, 0.3148, 0.9166], ["O", 0.8077, 0.6503, 0.654], ["O", 0.2038, 0.2684, 0.8011], ["Ti", 0.5031, 0.1668, 0.7499], ["O", 0.2914, 0.623, 0.6516], ["Ti", 0.6544, 0.1378, 0.9323], ["O", 0.3173, 0.1585, 0.6539], ["Ti", 0.5909, 0.7341, 0.75], ["Ti", 0.3357, 0.4852, 0.9356], ["O", 0.3297, 0.1492, 0.9599], ["Ti", 0.217, 0.5319, 0.7377], ["Ti", 0.2787, 0.2848, 0.8367], ["O", 0.5033, 0.5593, 0.657], ["O", 0.034, 0.1772, 0.9128], ["Ti", 0.8628, 0.5277, 0.679], ["O", 0.6689, 0.4952, 0.6935], ["O", 0.5023, 0.3447, 0.7428], ["O", 0.3557, 0.6337, 0.7092], ["O", 0.4952, 0.0118, 0.9589], ["O", 0.5041, 0.5108, 0.9599], ["O", 0.2035, 0.3278, 0.9619], ["O", 0.2058, 0.6935, 0.7534], ["Ti", 0.858, 0.0253, 0.6783], ["O", 0.1926, 0.6208, 0.8586], ["O", 0.9927, 0.6055, 0.9116], ["Ti", 0.6632, 0.649, 0.9328], ["O", 0.1246, 0.4298, 0.7019], ["O", 0.194, 0.0252, 0.917], ["O", 0.7039, 0.8464, 0.6558], ["O", 0.6677, 0.1846, 0.756], ["O", 0.6568, 0.723, 0.852], ["O", 0.4888, 0.1327, 0.9151], ["Ti", 0.8183, 0.4759, 0.933], ["Ti", 0.9266, 0.902, 0.7844], ["O", 0.6977, 0.017, 0.9128], ["O", 0.177, 0.0154, 0.6973], ["O", 0.7023, 0.332, 0.6537], ["O", 0.2459, 0.4006, 0.7559], ["O", 0.863, 0.8707, 0.6967], ["O", 0.201, 0.4974, 0.9114], ["O", 0.9896, 0.5247, 0.9609], ["O", 0.3167, 0.1397, 0.8395], ["O", 0.2049, 0.8653, 0.6509], ["O", 0.0902, 0.6609, 0.8056], ["Mg", 0.5298, 0.9071, 0.8298], ["O", 0.1108, 0.923, 0.8031], ["Ti", 0.0475, 0.4947, 0.833], ["Ti", 0.302, 0.5129, 0.6771], ["Ti", 0.1829, 0.1863, 0.6763], ["O", 0.5049, 0.8322, 0.8716], ["O", 0.9926, 0.0287, 0.9595], ["O", 0.8003, 0.1392, 0.652], ["O", 0.9567, 0.305, 0.8112], ["Ti", 0.687, 0.1873, 0.6765], ["O", 0.0253, 0.4132, 0.7508], ["Ti", 0.9504, 0.2857, 0.7175], ["O", 0.9237, 0.1677, 0.755], ["O", 0.5722, 0.6023, 0.778], ["O", 0.5776, 0.9035, 0.7393], ["O", 0.322, 0.3242, 0.9173]]}, "structure_after_r2scan": {"lattice_angstrom": [[9.567, 5.524, 0.0], [-9.567, 5.524, 0.0], [0.0, 0.0, 45.738]], "sites_fractional": [["Ga", 0.0019, 0.5066, 0.6136], ["Ga", 0.1713, 0.8377, 0.6118], ["Ga", 0.0033, 0.0065, 0.6124], ["Ga", 0.1709, 0.3358, 0.6125], ["Ga", 0.3313, 0.667, 0.6128], ["Ga", 0.3353, 0.1695, 0.6129], ["Ga", 0.5022, 0.5099, 0.6156], ["Ga", 0.6719, 0.8383, 0.615], ["Ga", 0.504, 0.0082, 0.6144], ["Ga", 0.6728, 0.337, 0.6137], ["Ga", 0.8342, 0.6679, 0.6133], ["Ga", 0.8335, 0.1678, 0.6118], ["N", 0.1679, 0.6698, 0.5985], ["N", 0.339, 0.006, 0.5985], ["N", 0.1705, 0.1701, 0.5982], ["N", 0.3369, 0.503, 0.5988], ["N", 0.5024, 0.8376, 0.6018], ["N", 0.5046, 0.3412, 0.6019], ["N", 0.6684, 0.6713, 0.5998], ["N", 0.8347, 0.0018, 0.5986], ["N", 0.6685, 0.1703, 0.5985], ["N", 0.8347, 0.5033, 0.5986], ["N", 0.0015, 0.8367, 0.6003], ["N", 0.0027, 0.3376, 0.6005], ["Ga", 0.1667, 0.6667, 0.5564], ["Ga", 0.3347, 0.0011, 0.5564], ["Ga", 0.1673, 0.1671, 0.5562], ["Ga", 0.3344, 0.5003, 0.5566], ["Ga", 0.5008, 0.8344, 0.5577], ["Ga", 0.501, 0.3351, 0.5578], ["Ga", 0.6665, 0.6671, 0.5572], ["Ga", 0.8331, 0.9996, 0.5564], ["Ga", 0.6663, 0.167, 0.5564], ["Ga", 0.8333, 0.5003, 0.5566], ["Ga", 0.9998, 0.8336, 0.557], ["Ga", 0.0005, 0.3343, 0.5571], ["N", 0.0, 0.5, 0.5427], ["N", 0.1667, 0.8333, 0.5427], ["N", 0.0, 0.0, 0.5427], ["N", 0.1667, 0.3333, 0.5427], ["N", 0.3333, 0.6667, 0.5427], ["N", 0.3333, 0.1667, 0.5427], ["N", 0.5, 0.5, 0.5427], ["N", 0.6667, 0.8333, 0.5427], ["N", 0.5, 0.0, 0.5427], ["N", 0.6667, 0.3333, 0.5427], ["N", 0.8333, 0.6667, 0.5427], ["N", 0.8333, 0.1667, 0.5427], ["Ga", 0.0, 0.5, 0.4999], ["Ga", 0.1667, 0.8333, 0.4999], ["Ga", 0.0, 0.0, 0.4999], ["Ga", 0.1667, 0.3333, 0.4999], ["Ga", 0.3333, 0.6667, 0.4999], ["Ga", 0.3333, 0.1667, 0.4999], ["Ga", 0.5, 0.5, 0.4999], ["Ga", 0.6667, 0.8333, 0.4999], ["Ga", 0.5, 0.0, 0.4999], ["Ga", 0.6667, 0.3333, 0.4999], ["Ga", 0.8333, 0.6667, 0.4999], ["Ga", 0.8333, 0.1667, 0.4999], ["N", 0.1667, 0.6667, 0.4859], ["N", 0.3333, 1.0, 0.4859], ["N", 0.1667, 0.1667, 0.4859], ["N", 0.3333, 0.5, 0.4859], ["N", 0.5, 0.8333, 0.4859], ["N", 0.5, 0.3333, 0.4859], ["N", 0.6667, 0.6667, 0.4859], ["N", 0.8333, 1.0, 0.4859], ["N", 0.6667, 0.1667, 0.4859], ["N", 0.8333, 0.5, 0.4859], ["N", 0.0, 0.8333, 0.4859], ["N", 1.0, 0.3333, 0.4859], ["Ga", 0.1667, 0.6667, 0.4431], ["Ga", 0.3333, 1.0, 0.4431], ["Ga", 0.1667, 0.1667, 0.4431], ["Ga", 0.3333, 0.5, 0.4431], ["Ga", 0.5, 0.8333, 0.4431], ["Ga", 0.5, 0.3333, 0.4431], ["Ga", 0.6667, 0.6667, 0.4431], ["Ga", 0.8333, 1.0, 0.4431], ["Ga", 0.6667, 0.1667, 0.4431], ["Ga", 0.8333, 0.5, 0.4431], ["Ga", 0.0, 0.8333, 0.4431], ["Ga", 1.0, 0.3333, 0.4431], ["N", 0.0, 0.5, 0.4291], ["N", 0.1667, 0.8333, 0.4291], ["N", 0.0, 0.0, 0.4291], ["N", 0.1667, 0.3333, 0.4291], ["N", 0.3333, 0.6667, 0.4291], ["N", 0.3333, 0.1667, 0.4291], ["N", 0.5, 0.5, 0.4291], ["N", 0.6667, 0.8333, 0.4291], ["N", 0.5, 0.0, 0.4291], ["N", 0.6667, 0.3333, 0.4291], ["N", 0.8333, 0.6667, 0.4291], ["N", 0.8333, 0.1667, 0.4291], ["Ga", 0.0, 0.5, 0.3863], ["Ga", 0.1667, 0.8333, 0.3863], ["Ga", 0.0, 0.0, 0.3863], ["Ga", 0.1667, 0.3333, 0.3863], ["Ga", 0.3333, 0.6667, 0.3863], ["Ga", 0.3333, 0.1667, 0.3863], ["Ga", 0.5, 0.5, 0.3863], ["Ga", 0.6667, 0.8333, 0.3863], ["Ga", 0.5, 0.0, 0.3863], ["Ga", 0.6667, 0.3333, 0.3863], ["Ga", 0.8333, 0.6667, 0.3863], ["Ga", 0.8333, 0.1667, 0.3863], ["N", 0.1667, 0.6667, 0.3723], ["N", 0.3333, 1.0, 0.3723], ["N", 0.1667, 0.1667, 0.3723], ["N", 0.3333, 0.5, 0.3723], ["N", 0.5, 0.8333, 0.3723], ["N", 0.5, 0.3333, 0.3723], ["N", 0.6667, 0.6667, 0.3723], ["N", 0.8333, 1.0, 0.3723], ["N", 0.6667, 0.1667, 0.3723], ["N", 0.8333, 0.5, 0.3723], ["N", 0.0, 0.8333, 0.3723], ["N", 1.0, 0.3333, 0.3723], ["H", 0.3333, 1.0, 0.35], ["H", 0.1667, 0.1667, 0.35], ["H", 0.3333, 0.5, 0.35], ["H", 0.5, 0.8333, 0.35], ["H", 0.6667, 0.6667, 0.35], ["H", 0.6667, 0.1667, 0.35], ["H", 0.8333, 0.5, 0.35], ["H", 0.0, 0.8333, 0.35], ["H", 1.0, 0.3333, 0.35], ["Ga", 0.9955, 0.4972, 0.0008], ["Ga", 0.167, 0.8296, 0.0011], ["Ga", 0.9974, 0.9986, 0.9998], ["Ga", 0.1673, 0.329, 0.0006], ["Ga", 0.328, 0.6597, 1.0], ["Ga", 0.3319, 0.1613, 0.0002], ["Ga", 0.4993, 0.4978, 0.0008], ["Ga", 0.666, 0.8292, 0.0013], ["Ga", 0.498, 0.9976, 0.9987], ["Ga", 0.6642, 0.33, 1.0], ["Ga", 0.8286, 0.6609, 0.9984], ["Ga", 0.8276, 0.1602, 0.0003], ["N", 0.1639, 0.6619, 0.0148], ["N", 0.3324, 0.9959, 0.0144], ["N", 0.1652, 0.1612, 0.0145], ["N", 0.3326, 0.4975, 0.0146], ["N", 0.4967, 0.8289, 0.0126], ["N", 0.4974, 0.3299, 0.0138], ["N", 0.6658, 0.6633, 0.0146], ["N", 0.8318, 0.997, 0.0148], ["N", 0.6635, 0.1633, 0.0142], ["N", 0.8297, 0.497, 0.0144], ["N", 0.9975, 0.8297, 0.0122], ["N", 0.9976, 0.3291, 0.0127], ["Ga", 0.1665, 0.6661, 0.057], ["Ga", 0.3337, 0.9998, 0.0568], ["Ga", 0.1667, 0.1658, 0.0568], ["Ga", 0.3336, 0.5, 0.0569], ["Ga", 0.4994, 0.8331, 0.0561], ["Ga", 0.4998, 0.3329, 0.0566], ["Ga", 0.6669, 0.6661, 0.0569], ["Ga", 0.8335, 0.9999, 0.057], ["Ga", 0.666, 0.1663, 0.0566], ["Ga", 0.8326, 0.4999, 0.0567], ["Ga", 0.9992, 0.8327, 0.056], ["Ga", 0.9997, 0.3327, 0.0563], ["N", 0.0, 0.5, 0.0708], ["N", 0.1667, 0.8333, 0.0708], ["N", 0.0, 0.0, 0.0708], ["N", 0.1667, 0.3333, 0.0708], ["N", 0.3333, 0.6667, 0.0708], ["N", 0.3333, 0.1667, 0.0708], ["N", 0.5, 0.5, 0.0708], ["N", 0.6667, 0.8333, 0.0708], ["N", 0.5, 0.0, 0.0708], ["N", 0.6667, 0.3333, 0.0708], ["N", 0.8333, 0.6667, 0.0708], ["N", 0.8333, 0.1667, 0.0708], ["Ga", 0.0, 0.5, 0.1136], ["Ga", 0.1667, 0.8333, 0.1136], ["Ga", 0.0, 0.0, 0.1136], ["Ga", 0.1667, 0.3333, 0.1136], ["Ga", 0.3333, 0.6667, 0.1136], ["Ga", 0.3333, 0.1667, 0.1136], ["Ga", 0.5, 0.5, 0.1136], ["Ga", 0.6667, 0.8333, 0.1136], ["Ga", 0.5, 0.0, 0.1136], ["Ga", 0.6667, 0.3333, 0.1136], ["Ga", 0.8333, 0.6667, 0.1136], ["Ga", 0.8333, 0.1667, 0.1136], ["N", 0.1667, 0.6667, 0.1276], ["N", 0.3333, 1.0, 0.1276], ["N", 0.1667, 0.1667, 0.1276], ["N", 0.3333, 0.5, 0.1276], ["N", 0.5, 0.8333, 0.1276], ["N", 0.5, 0.3333, 0.1276], ["N", 0.6667, 0.6667, 0.1276], ["N", 0.8333, 1.0, 0.1276], ["N", 0.6667, 0.1667, 0.1276], ["N", 0.8333, 0.5, 0.1276], ["N", 0.0, 0.8333, 0.1276], ["N", 1.0, 0.3333, 0.1276], ["Ga", 0.1667, 0.6667, 0.1703], ["Ga", 0.3333, 1.0, 0.1703], ["Ga", 0.1667, 0.1667, 0.1703], ["Ga", 0.3333, 0.5, 0.1703], ["Ga", 0.5, 0.8333, 0.1703], ["Ga", 0.5, 0.3333, 0.1703], ["Ga", 0.6667, 0.6667, 0.1703], ["Ga", 0.8333, 1.0, 0.1703], ["Ga", 0.6667, 0.1667, 0.1703], ["Ga", 0.8333, 0.5, 0.1703], ["Ga", 0.0, 0.8333, 0.1703], ["Ga", 1.0, 0.3333, 0.1703], ["N", 0.0, 0.5, 0.1843], ["N", 0.1667, 0.8333, 0.1843], ["N", 0.0, 0.0, 0.1843], ["N", 0.1667, 0.3333, 0.1843], ["N", 0.3333, 0.6667, 0.1843], ["N", 0.3333, 0.1667, 0.1843], ["N", 0.5, 0.5, 0.1843], ["N", 0.6667, 0.8333, 0.1843], ["N", 0.5, 0.0, 0.1843], ["N", 0.6667, 0.3333, 0.1843], ["N", 0.8333, 0.6667, 0.1843], ["N", 0.8333, 0.1667, 0.1843], ["Ga", 0.0, 0.5, 0.2271], ["Ga", 0.1667, 0.8333, 0.2271], ["Ga", 0.0, 0.0, 0.2271], ["Ga", 0.1667, 0.3333, 0.2271], ["Ga", 0.3333, 0.6667, 0.2271], ["Ga", 0.3333, 0.1667, 0.2271], ["Ga", 0.5, 0.5, 0.2271], ["Ga", 0.6667, 0.8333, 0.2271], ["Ga", 0.5, 0.0, 0.2271], ["Ga", 0.6667, 0.3333, 0.2271], ["Ga", 0.8333, 0.6667, 0.2271], ["Ga", 0.8333, 0.1667, 0.2271], ["N", 0.1667, 0.6667, 0.2411], ["N", 0.3333, 1.0, 0.2411], ["N", 0.1667, 0.1667, 0.2411], ["N", 0.3333, 0.5, 0.2411], ["N", 0.5, 0.8333, 0.2411], ["N", 0.5, 0.3333, 0.2411], ["N", 0.6667, 0.6667, 0.2411], ["N", 0.8333, 1.0, 0.2411], ["N", 0.6667, 0.1667, 0.2411], ["N", 0.8333, 0.5, 0.2411], ["N", 0.0, 0.8333, 0.2411], ["N", 1.0, 0.3333, 0.2411], ["H", 0.3333, 1.0, 0.2634], ["H", 0.1667, 0.1667, 0.2634], ["H", 0.3333, 0.5, 0.2634], ["H", 0.5, 0.8333, 0.2634], ["H", 0.6667, 0.6667, 0.2634], ["H", 0.6667, 0.1667, 0.2634], ["H", 0.8333, 0.5, 0.2634], ["H", 0.0, 0.8333, 0.2634], ["H", 1.0, 0.3333, 0.2634], ["Ti", 0.1646, 0.1546, 0.9352], ["O", 0.5143, 0.0495, 0.6547], ["O", 0.7679, 0.8694, 0.7654], ["Ti", 0.2906, 0.6909, 0.7935], ["Ti", 0.3283, 0.9906, 0.9324], ["Ti", 0.6814, 0.8526, 0.877], ["O", 0.6929, 0.8259, 0.9612], ["O", 0.4101, 0.6836, 0.7624], ["O", 0.3492, 0.8716, 0.6986], ["O", 0.0243, 0.1604, 0.6986], ["Ti", 0.9357, 0.1429, 0.8359], ["O", 0.4599, 0.4301, 0.8217], ["O", 0.671, 0.4959, 0.9157], ["O", 0.8592, 0.7344, 0.8059], ["O", 0.7898, 0.1192, 0.9607], ["O", 0.7995, 0.6349, 0.9586], ["O", 0.9962, 0.337, 0.8632], ["Ti", 0.0103, 0.7338, 0.8235], ["O", 0.6178, 0.6704, 0.7143], ["O", 0.094, 0.1722, 0.8553], ["Ti", 0.3275, 0.9881, 0.6743], ["Ti", 0.5627, 0.6177, 0.8179], ["O", 0.2015, 0.3332, 0.6521], ["Ti", 0.728, 0.0399, 0.7636], ["O", 0.6636, 0.3261, 0.9597], ["O", 0.7812, 0.0127, 0.855], ["Mg", 0.4965, 0.3112, 0.9341], ["Ti", 0.1563, 0.6582, 0.9404], ["O", 0.0997, 0.825, 0.8581], ["O", 0.4506, 0.6959, 0.8171], ["Ti", 0.3874, 0.8251, 0.7336], ["O", 0.2508, 0.7898, 0.9092], ["O", 0.361, 0.8843, 0.812], ["Mg", 0.4068, 0.3689, 0.777], ["O", 0.8444, 0.3496, 0.699], ["Ti", 0.5103, 0.3458, 0.7043], ["O", 0.9511, 0.0468, 0.8051], ["O", 0.2876, 0.6193, 0.9599], ["O", 0.4903, 0.6145, 0.9134], ["O", 0.0122, 0.0511, 0.6516], ["O", 0.7762, 0.099, 0.7031], ["Ti", 0.0149, 0.8561, 0.7109], ["Ti", 0.3078, 0.023, 0.8087], ["O", 0.9869, 0.5333, 0.6525], ["O", 0.2898, 0.415, 0.8634], ["O", 0.1927, 0.5029, 0.8025], ["O", 0.521, 0.1808, 0.7039], ["Mg", 0.3658, 0.6186, 0.8782], ["O", 0.9701, 0.677, 0.7026], ["O", 0.952, 0.5651, 0.8483], ["O", 0.7703, 0.8204, 0.9111], ["O", 0.1939, 0.819, 0.9608], ["O", 0.3384, 0.3353, 0.696], ["Ti", 0.1059, 0.6924, 0.879], ["Ti", 0.078, 0.3025, 0.7788], ["O", 0.6719, 0.011, 0.7991], ["Ti", 0.6807, 0.6752, 0.6767], ["O", 0.3894, 0.973, 0.7514], ["O", 0.413, 0.1708, 0.7844], ["O", 0.0121, 0.8871, 0.7489], ["Ti", 0.1219, 0.3207, 0.8852], ["Ti", 0.8136, 0.9783, 0.9391], ["O", 0.7854, 0.3115, 0.9165], ["O", 0.8095, 0.6455, 0.6535], ["O", 0.207, 0.2598, 0.8008], ["Ti", 0.5092, 0.1605, 0.7497], ["O", 0.2947, 0.6192, 0.6514], ["Ti", 0.6566, 0.1363, 0.9322], ["O", 0.3183, 0.1532, 0.6533], ["Ti", 0.5993, 0.7295, 0.7499], ["Ti", 0.3327, 0.4783, 0.9362], ["O", 0.3306, 0.1461, 0.9598], ["Ti", 0.225, 0.5274, 0.7374], ["Ti", 0.2827, 0.277, 0.8367], ["O", 0.5079, 0.5575, 0.6565], ["O", 0.036, 0.1704, 0.9123], ["Ti", 0.8666, 0.5229, 0.6789], ["O", 0.6745, 0.4914, 0.6933], ["O", 0.5077, 0.3396, 0.7432], ["O", 0.3612, 0.6318, 0.7086], ["O", 0.4935, 0.0076, 0.9587], ["O", 0.5024, 0.5065, 0.9601], ["O", 0.2009, 0.3236, 0.9617], ["O", 0.2139, 0.6887, 0.7524], ["Ti", 0.8596, 0.0197, 0.6779], ["O", 0.1976, 0.614, 0.8583], ["O", 0.9921, 0.6014, 0.9114], ["Ti", 0.6605, 0.6437, 0.933], ["O", 0.1314, 0.4252, 0.7013], ["O", 0.1936, 0.0191, 0.9172], ["O", 0.7076, 0.8435, 0.6553], ["O", 0.6742, 0.1775, 0.7555], ["O", 0.666, 0.7187, 0.8507], ["O", 0.4897, 0.1302, 0.9149], ["Ti", 0.8179, 0.473, 0.9332], ["Ti", 0.9351, 0.8952, 0.7842], ["O", 0.6994, 0.0147, 0.913], ["O", 0.1809, 0.012, 0.6966], ["O", 0.7084, 0.3308, 0.6535], ["O", 0.2544, 0.3957, 0.7555], ["O", 0.8649, 0.865, 0.696], ["O", 0.2046, 0.4892, 0.9104], ["O", 0.9876, 0.5212, 0.9607], ["O", 0.3242, 0.1342, 0.8395], ["O", 0.2088, 0.8612, 0.6507], ["O", 0.0989, 0.6548, 0.8047], ["Mg", 0.5348, 0.8994, 0.8295], ["O", 0.1172, 0.9167, 0.8024], ["Ti", 0.0546, 0.4865, 0.8322], ["Ti", 0.3066, 0.5095, 0.6768], ["Ti", 0.1866, 0.1827, 0.6761], ["O", 0.5096, 0.8217, 0.8707], ["O", 0.9914, 0.0242, 0.9594], ["O", 0.8019, 0.135, 0.6515], ["O", 0.9621, 0.2981, 0.8105], ["Ti", 0.6919, 0.1841, 0.6762], ["O", 0.0334, 0.4093, 0.7502], ["Ti", 0.9572, 0.2818, 0.7172], ["O", 0.9305, 0.164, 0.7546], ["O", 0.5804, 0.5976, 0.7778], ["O", 0.5851, 0.8972, 0.7392], ["O", 0.3214, 0.3179, 0.9175]]}, "definitions": "The barrier for holes is the channel's valence edge less the insulator's, and that for electrons is the insulator's conduction edge less the channel's. By our own rule, the glass's valence edge passes over one filled level for every 20 anions, which in oxides usually puts it 0.2 to 0.7 eV under the highest, and with nitrogen can put it further. Its conduction edge passes over up to as many empty levels that are spread over fewer than ten atoms.", "run_times": ["r²SCAN and HSE06 on the channel's crystal (4 atoms): 11 s on 16 vCPUs (Intel Xeon).", "melt, quench and vibrations of the glass with PET-MAD, 6 runs (107 atoms): 1,479 to 1,655 s each on 4 vCPUs (Intel Xeon).", "r²SCAN relaxation of the glass in the DFT code, 6 runs (107 atoms): 259 to 1,138 s each on 16 vCPUs (Intel Xeon).", "levels of the glass in the DFT code, once with HSE06 and twice with dielectric-dependent PBE0, 6 runs (107 atoms): 349 to 669 s each on 16 vCPUs (AMD EPYC, Intel Xeon).", "melt and quench of the insulator on the channel with PET-MAD, 10 runs (290 atoms): 891 to 1,621 s each on 16 vCPUs (AMD EPYC, Intel Xeon).", "r²SCAN relaxation of the stack in the DFT code, 10 runs (380 atoms): 381 to 941 s each on 16 vCPUs (AMD EPYC, Intel Xeon)."]}